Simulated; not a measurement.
{"formula": "Rh2ZnGa2", "space_group": "P4/mbm", "property": "electric field gradients and quadrupole couplings", "method": {"name": "r²SCAN", "program": "dft", "known_error": "In our tests on 74 crystals, 83 quadrupole couplings of various elements lay typically 10% from the measured ones, and within 25% four times in five, though small ones can be far off."}, "notes": ["The gradients are for atoms at rest. Vzz is the tensor's principal value of largest size. A coupling is the size of eQVzz/h, for the isotope's tabulated quadrupole moment Q (Stone, IAEA, INDC(NDS)-0833, 2021)."], "caution": "Some of these results are doubtful; see the notes after them.", "values": {"sites": {"Rh": {"Vzz_1e21_V_per_m2": -2.83, "asymmetry": 0.4}, "Zn": {"Vzz_1e21_V_per_m2": 9.41, "asymmetry": 0.0, "isotope": "67Zn", "quadrupole_coupling_size_MHz": 27.8, "highest_NQR_line_MHz": 8.33}, "Ga": {"Vzz_1e21_V_per_m2": -5.77, "asymmetry": 0.46, "Vzz_axis": "at right angles to c", "isotope": "69Ga", "quadrupole_coupling_size_MHz": 23.8, "highest_NQR_line_MHz": 12.3}}}, "structure": {"cell": {"a": 6.991, "c": 2.98}, "sites": [["Rh", "4g", 0.1538, 0.6538, 0], ["Zn", "2a", 0, 0, 0], ["Ga", "4h", 0.3551, 0.8551, 0.5]], "relaxed_in": "r²SCAN", "starting_structure": "a calculated one from the Alexandria database"}, "ground_state": {"method": "r²SCAN", "program": "dft", "energy_above_hull_meV_per_atom": 74, "magnetic_order": "none"}, "notes_on_the_results": {"notes": ["By Löwdin's projections, Ga's p orbital along the axis of Vzz holds 0.81 electrons, and the two across it 0.78 each on average. These counts move charge from anions to cations, so they compare only between sites with like neighbours, and to about 0.03 electron. In our tests an imbalance of under 0.2 electron followed the gradient poorly.", "At Rh and Zn, a coarser mesh of k-points may change the gradient by up to a quarter, or by 0.04 × 10²¹ V/m² where it is small."]}, "run_times": {"this_property": ["r²SCAN single point with electric field gradients (10 atoms, 2,754 k-points): 17 s on 16 vCPUs (AMD EPYC).", "r²SCAN single point with electric field gradients (10 atoms, 1,274 k-points): 31 s on 4 vCPUs (AMD EPYC).", "r²SCAN single point (10 atoms, 600 k-points): 27 s on 4 vCPUs (AMD EPYC).", "Together these used 8.4 vCPU-minutes."]}}